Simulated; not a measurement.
{"material": "Sc₂Pt on Ge(111)", "family": "metallic compounds on silicon and germanium", "design": {"semiconductor": "Ge", "face": "(111)", "contact": "Sc2Pt"}, "name": "Sc₂Pt on Ge(111)", "semiconductor": "Ge", "semiconductor_face": "(111)", "contact": "Sc2Pt", "contact_structure": "relaxed from COD 2106085", "contact_space_group": "Pnma", "spin": "none, so any magnetic order is left out", "terminating_element": null, "segregated_element": null, "method": "Periodic cells of alternating semiconductor and contact, each with two interfaces and its own orientation of the contact, which takes the strain. The learned potential PET-MAD chose each cell's endings and arrangement. Our DFT code then relaxed all but the semiconductor's middle in r²SCAN (PAW, 480 eV). A barrier joins r²SCAN's Fermi level to the bulk's HSE06 band edges through the electrostatic potential in that middle, with spin–orbit coupling in the valence edge. It and the interface energy are means of the cell's two interfaces. The interface energy is against the bulk semiconductor and the strained contact, whose strain energy is the learned potential's, at the chemical potentials given, which are in the middle of any range that is left free, and against the pure element for any added atoms. That with no reservoir has each cell at the potentials that favour it least, of those that the two crystals allow. A relaxation has settled once its forces are under 0.12 eV/Å and the next step promises under 0.03 eV, or once they are under 0.35 eV/Å and two steps have gained under 0.03 eV.", "check_against_measurements": {"summary": "This method failed its comparison with measurements on such contacts. Against published barriers of 12 compound contacts on Si and Ge, half of them sputtered nitrides and most with one reading, it was 0.30 eV off (root mean square). The difference between two contacts was 0.36 eV off, which is worse than the 0.26 eV of predicting none, and had the right sign in only 7 of 18 pairs that differ by 0.2 eV or more. Three of the nitrides, including the worst miss, had an amorphous layer at the interface, which the calculation lacks, but it fails without them too. SiGe and interface energies are unchecked. So these values are this method's, and aren't known to be a real contact's.", "properties": {}}, "known_limit": "In the comparison with measurements, six of the seven contacts on Ge whose electron barriers were calculated under 0.35 eV measure 0.49 to 0.60 eV. So a low calculated electron barrier on Ge, or a high one for holes, is probably not a real contact's.", "notes": ["every interface is clean and at 0 K; the search lets the outer 3 to 4 Å of each crystal mix, which for a reactive metal can take up most or all of the contact, as that may be only 11 Å thick", "the search is short and can miss the lowest arrangement, and the barriers have no image lowering or band bending", "the k-mesh is shifted to leave out the zone's centre, so states at a band's very edge aren't sampled; a negative barrier means that the Fermi level lies in the band, and its size is rough", "VASP supplied the band edges' small steps from the k-mesh to the true extrema, and the spin–orbit shift"], "caution": "Some of these results are doubtful; see the notes after them.", "electron_barrier_eV": 0.38, "hole_barrier_eV": 0.27, "hse06_band_gap_eV": 0.65, "interface_energy_J_per_m2": -0.33, "interface_energy_with_no_reservoir_J_per_m2": 0.02, "values_are": "means over the cells", "cells_without_a_result": 0, "barrier_standard_error_eV": 0.1, "barrier_standard_error_is": "from the 0.14 eV by which such a contact's cells usually scatter", "chemical_potentials_against_the_elements_eV": {"Ge": 0.0, "Sc": -0.81, "Pt": -1.61}, "cells": [{"contact_face": "(010)", "contact_strains_percent": [5.2, -2.4], "area_angstrom2": 55.8, "formula": "Ge56Pt12Sc26", "electron_barrier_eV": 0.32, "hole_barrier_eV": 0.34, "interface_energy_J_per_m2": -0.42, "rough_electron_barriers_at_the_semiconductors_upper_and_lower_faces_from_the_field_in_its_middle_eV": [0.42, 0.22], "depth_of_the_deepest_atom_whose_bonding_differs_from_the_bulks_angstrom": 4.1, "k_mesh": [4, 4, 1], "largest_force_eV_per_angstrom": 0.079, "relaxation_settled": true, "thickest_mixed_layer_angstrom": 2.5, "contact_atoms": 38, "contact_atoms_over_3.6_angstrom_from_the_semiconductors": 12, "structure_from_the_learned_potential": {"lattice_angstrom": [[0.0, 6.951, 0.0], [-8.027, 0.0, 0.0], [1.753, -2.632, 36.478]], "species": ["Pt", "Pt", "Sc", "Sc", "Sc", "Sc", "Sc", "Ge", "Ge", "Pt", "Pt", "Sc", "Ge", "Sc", "Ge", "Sc", "Sc", "Ge", "Ge", "Ge", "Ge", "Ge", "Ge", "Ge", "Ge", "Ge", "Ge", "Ge", "Ge", "Ge", "Ge", "Ge", "Ge", "Ge", "Ge", "Ge", "Ge", "Ge", "Ge", "Ge", "Ge", "Ge", "Ge", "Ge", "Ge", "Ge", "Ge", "Ge", "Ge", "Ge", "Ge", "Ge", "Ge", "Ge", "Ge", "Ge", "Ge", "Ge", "Ge", "Ge", "Ge", "Ge", "Ge", "Ge", "Ge", "Sc", "Ge", "Ge", "Sc", "Sc", "Pt", "Pt", "Sc", "Sc", "Ge", "Ge", "Sc", "Sc", "Sc", "Sc", "Pt", "Pt", "Pt", "Sc", "Pt", "Sc", "Sc", "Sc", "Pt", "Pt", "Sc", "Sc", "Sc", "Sc"], "cartesian_positions_angstrom": [[-7.489, 2.791, -14.961], [-1.871, 6.326, -14.828], [-7.325, 5.473, -14.817], [-2.137, 2.123, -14.785], [-5.202, 1.13, -14.635], [-4.085, 4.736, -14.524], [-8.017, 1.098, -12.941], [-5.999, 3.401, -12.922], [-3.271, 6.886, -12.699], [-5.868, 6.179, -12.726], [-3.452, 2.634, -12.479], [-1.469, 4.559, -12.371], [-7.701, 6.144, -10.948], [-5.422, 1.239, -10.95], [-7.581, 3.153, -10.915], [-4.393, 4.677, -10.867], [-1.949, 1.311, -10.552], [-2.017, 3.581, -8.896], [-3.987, -0.012, -8.807], [-6.096, 3.419, -8.73], [-7.916, 6.877, -8.587], [-4.01, 4.634, -7.82], [-1.992, 1.198, -7.796], [-5.935, 1.145, -7.771], [-0.045, 4.578, -7.747], [-6.02, 1.158, -5.325], [0.0, 4.634, -5.325], [-2.007, 1.158, -5.325], [-4.013, 4.634, -5.325], [-4.013, 2.317, -4.506], [-6.02, 5.793, -4.506], [0.0, 2.317, -4.506], [-2.007, 5.793, -4.506], [-4.013, 2.317, -2.048], [-6.02, 5.793, -2.048], [0.0, 2.317, -2.048], [-2.007, 5.793, -2.048], [-2.007, 3.476, -1.229], [-4.013, 6.951, -1.229], [-6.02, 3.476, -1.229], [0.0, 6.951, -1.229], [-2.007, 3.476, 1.229], [-4.013, 6.951, 1.229], [-6.02, 3.476, 1.229], [0.0, 6.951, 1.229], [0.0, 4.634, 2.048], [-2.007, 1.158, 2.048], [-4.013, 4.634, 2.048], [-6.02, 1.158, 2.048], [0.0, 4.634, 4.506], [-2.007, 1.158, 4.506], [-4.013, 4.634, 4.506], [-6.02, 1.158, 4.506], [-6.02, 5.793, 5.325], [0.0, 2.317, 5.325], [-2.007, 5.793, 5.325], [-4.013, 2.317, 5.325], [-4.066, 2.372, 7.765], [-6.086, 5.802, 7.776], [-8.026, 2.246, 7.781], [-1.936, 5.873, 7.811], [-4.042, -0.014, 8.581], [-1.96, 3.529, 8.583], [-6.145, 3.496, 8.754], [-7.98, 6.937, 8.879], [-4.259, 2.496, 10.533], [-3.956, 6.758, 11.03], [-1.77, 3.37, 11.025], [-6.47, 5.242, 11.134], [-7.547, 1.661, 11.186], [-5.708, 0.387, 12.788], [-0.139, 3.836, 12.871], [-3.335, 4.964, 12.811], [-2.34, 1.509, 12.847], [-5.566, 3.043, 12.936], [-0.305, 6.474, 12.964], [-6.343, 5.237, 14.708], [-7.47, 1.74, 14.738], [-4.339, 0.818, 15.026], [-1.467, 4.268, 15.087], [-4.12, 3.545, 15.071], [-1.69, 0.039, 15.1], [-0.134, 3.576, 17.27], [-5.571, 2.904, 17.241], [-5.664, 0.135, 17.216], [-3.545, 5.42, 17.147], [-0.218, 6.355, 17.248], [-2.274, 1.909, 17.157], [-1.668, 0.13, 19.449], [-4.175, 3.61, 19.472], [-1.565, 4.316, 19.44], [-7.571, 1.785, 19.517], [-6.326, 5.239, 19.558], [-4.248, 0.845, 19.426]]}, "structure_relaxed_in_r2scan": {"lattice_angstrom": [[0.0, 6.951, 0.0], [-8.027, 0.0, 0.0], [1.763, -2.624, 36.459]], "species": ["Pt", "Pt", "Sc", "Sc", "Sc", "Sc", "Sc", "Ge", "Ge", "Pt", "Pt", "Sc", "Ge", "Sc", "Ge", "Sc", "Sc", "Ge", "Ge", "Ge", "Ge", "Ge", "Ge", "Ge", "Ge", "Ge", "Ge", "Ge", "Ge", "Ge", "Ge", "Ge", "Ge", "Ge", "Ge", "Ge", "Ge", "Ge", "Ge", "Ge", "Ge", "Ge", "Ge", "Ge", "Ge", "Ge", "Ge", "Ge", "Ge", "Ge", "Ge", "Ge", "Ge", "Ge", "Ge", "Ge", "Ge", "Ge", "Ge", "Ge", "Ge", "Ge", "Ge", "Ge", "Ge", "Sc", "Ge", "Ge", "Sc", "Sc", "Pt", "Pt", "Sc", "Sc", "Ge", "Ge", "Sc", "Sc", "Sc", "Sc", "Pt", "Pt", "Pt", "Sc", "Pt", "Sc", "Sc", "Sc", "Pt", "Pt", "Sc", "Sc", "Sc", "Sc"], "cartesian_positions_angstrom": [[-7.532, 2.77, -14.962], [-1.852, 6.317, -14.822], [-7.323, 5.447, -14.814], [-2.166, 2.112, -14.763], [-5.24, 1.112, -14.648], [-4.065, 4.748, -14.54], [-8.036, 1.08, -12.944], [-5.974, 3.404, -12.936], [-3.29, 6.886, -12.681], [-5.889, 6.189, -12.709], [-3.465, 2.645, -12.461], [-1.493, 4.598, -12.349], [-7.756, 6.2, -10.93], [-5.468, 1.265, -10.923], [-7.596, 3.142, -11.012], [-4.38, 4.715, -10.862], [-1.937, 1.277, -10.594], [-2.02, 3.558, -8.897], [-3.967, -0.014, -8.779], [-6.081, 3.43, -8.775], [-7.935, 6.887, -8.565], [-4.004, 4.627, -7.81], [-2.002, 1.194, -7.779], [-5.938, 1.142, -7.778], [-0.045, 4.56, -7.76], [-6.02, 1.158, -5.325], [0.0, 4.634, -5.325], [-2.007, 1.158, -5.325], [-4.013, 4.634, -5.325], [-4.013, 2.317, -4.506], [-6.02, 5.793, -4.506], [0.0, 2.317, -4.506], [-2.007, 5.793, -4.506], [-4.013, 2.317, -2.048], [-6.02, 5.793, -2.048], [0.0, 2.317, -2.048], [-2.007, 5.793, -2.048], [-2.007, 3.476, -1.229], [-4.013, 6.951, -1.229], [-6.02, 3.476, -1.229], [0.0, 6.951, -1.229], [-2.007, 3.476, 1.229], [-4.013, 6.951, 1.229], [-6.02, 3.476, 1.229], [0.0, 6.951, 1.229], [0.0, 4.634, 2.048], [-2.007, 1.158, 2.048], [-4.013, 4.634, 2.048], [-6.02, 1.158, 2.048], [0.0, 4.634, 4.506], [-2.007, 1.158, 4.506], [-4.013, 4.634, 4.506], [-6.02, 1.158, 4.506], [-6.02, 5.793, 5.325], [0.0, 2.317, 5.325], [-2.007, 5.793, 5.325], [-4.013, 2.317, 5.325], [-4.074, 2.366, 7.749], [-6.105, 5.829, 7.782], [-8.028, 2.256, 7.783], [-1.951, 5.873, 7.81], [-4.053, -0.014, 8.583], [-1.972, 3.522, 8.57], [-6.132, 3.505, 8.748], [-8.012, 6.946, 8.894], [-4.185, 2.511, 10.514], [-4.008, 6.786, 11.026], [-1.695, 3.347, 11.003], [-6.519, 5.18, 11.192], [-7.498, 1.647, 11.24], [-5.733, 0.322, 12.831], [-0.12, 3.773, 12.931], [-3.247, 4.942, 12.752], [-2.335, 1.484, 12.831], [-5.476, 3.024, 12.925], [-0.324, 6.45, 13.035], [-6.311, 5.185, 14.735], [-7.507, 1.74, 14.77], [-4.381, 0.851, 15.047], [-1.46, 4.302, 15.121], [-4.078, 3.542, 15.102], [-1.773, 0.056, 15.145], [-0.089, 3.583, 17.263], [-5.536, 2.885, 17.271], [-5.717, 0.133, 17.214], [-3.595, 5.452, 17.163], [-0.269, 6.369, 17.249], [-2.248, 1.946, 17.179], [-1.713, 0.165, 19.49], [-4.131, 3.638, 19.49], [-1.524, 4.374, 19.425], [-7.614, 1.79, 19.506], [-6.295, 5.24, 19.523], [-4.288, 0.875, 19.425]]}}, {"contact_face": "(100)", "contact_strains_percent": [3.1, -2.4], "area_angstrom2": 111.6, "formula": "Ge126Pt24Sc56", "electron_barrier_eV": 0.45, "hole_barrier_eV": 0.21, "interface_energy_J_per_m2": -0.24, "depth_of_the_deepest_atom_whose_bonding_differs_from_the_bulks_angstrom": 4.1, "k_mesh": [4, 2, 1], "largest_force_eV_per_angstrom": 0.041, "relaxation_settled": true, "thickest_mixed_layer_angstrom": 3.3, "contact_atoms": 80, "contact_atoms_over_3.6_angstrom_from_the_semiconductors": 35, "structure_from_the_learned_potential": {"lattice_angstrom": [[8.027, 0.0, 0.0], [0.0, 13.902, 0.0], [-0.272, 6.19, 39.568]], "species": ["Sc", "Sc", "Sc", "Sc", "Sc", "Sc", "Pt", "Pt", "Pt", "Pt", "Pt", "Pt", "Ge", "Ge", "Sc", "Ge", "Sc", "Ge", "Sc", "Ge", "Ge", "Ge", "Ge", "Ge", "Sc", "Ge", "Ge", "Sc", "Sc", "Sc", "Ge", "Ge", "Ge", "Sc", "Sc", "Sc", "Ge", "Ge", "Ge", "Ge", "Ge", "Ge", "Ge", "Ge", "Ge", "Ge", "Ge", "Ge", "Ge", "Ge", "Ge", "Ge", "Ge", "Ge", "Ge", "Ge", "Ge", "Ge", "Ge", "Ge", "Ge", "Ge", "Ge", "Ge", "Ge", "Ge", "Ge", "Ge", "Ge", "Ge", "Ge", "Ge", "Ge", "Ge", "Ge", "Ge", "Ge", "Ge", "Ge", "Ge", "Ge", "Ge", "Ge", "Ge", "Ge", "Ge", "Ge", "Ge", "Ge", "Ge", "Ge", "Ge", "Ge", "Ge", "Ge", "Ge", "Ge", "Ge", "Ge", "Ge", "Ge", "Ge", "Ge", "Ge", "Ge", "Ge", "Ge", "Ge", "Ge", "Ge", "Ge", "Ge", "Ge", "Ge", "Ge", "Ge", "Ge", "Ge", "Ge", "Ge", "Ge", "Ge", "Ge", "Ge", "Ge", "Ge", "Ge", "Ge", "Ge", "Ge", "Ge", "Ge", "Ge", "Ge", "Ge", "Sc", "Ge", "Ge", "Ge", "Ge", "Ge", "Ge", "Ge", "Ge", "Ge", "Sc", "Ge", "Sc", "Sc", "Ge", "Sc", "Sc", "Sc", "Ge", "Sc", "Sc", "Sc", "Ge", "Pt", "Pt", "Pt", "Pt", "Pt", "Pt", "Sc", "Sc", "Sc", "Sc", "Sc", "Sc", "Sc", "Sc", "Sc", "Sc", "Sc", "Sc", "Pt", "Pt", "Pt", "Pt", "Pt", "Pt", "Sc", "Sc", "Sc", "Sc", "Sc", "Sc", "Sc", "Sc", "Sc", "Sc", "Sc", "Sc", "Pt", "Pt", "Pt", "Pt", "Pt", "Pt", "Sc", "Sc", "Sc", "Sc", "Sc", "Sc"], "cartesian_positions_angstrom": [[3.599, 1.137, -16.163], [3.444, 6.002, -15.829], [3.598, 10.429, -15.964], [0.526, 10.386, -15.236], [0.319, 5.864, -15.058], [0.269, 1.121, -14.848], [1.571, 3.554, -14.305], [5.75, 5.937, -14.501], [5.902, 10.397, -14.653], [1.887, 8.119, -14.502], [1.85, 12.659, -14.475], [5.53, 1.445, -14.347], [7.307, 8.206, -13.843], [7.126, 3.613, -13.649], [4.213, 3.746, -13.585], [7.448, 12.271, -13.5], [4.515, 12.691, -13.584], [2.858, 1.17, -13.592], [4.39, 8.195, -13.478], [2.365, 5.832, -12.996], [2.577, 10.432, -13.122], [6.889, 0.554, -12.385], [6.52, 9.877, -12.091], [6.115, 6.17, -11.923], [1.412, -0.367, -11.667], [2.018, 2.461, -11.506], [6.005, 3.62, -11.243], [0.459, 4.67, -11.207], [1.035, 7.963, -11.675], [4.508, 1.338, -11.256], [0.963, 10.724, -11.063], [3.968, 7.391, -10.907], [3.916, 12.712, -10.869], [6.664, 12.302, -10.626], [3.596, 4.722, -10.586], [4.001, 10.097, -10.643], [0.138, 6.935, -8.973], [0.128, 13.889, -8.848], [1.908, 3.496, -8.752], [6.007, 3.5, -8.691], [6.042, 10.396, -8.649], [4.102, 7.038, -8.494], [4.067, 13.877, -8.623], [1.964, 10.38, -8.63], [6.142, 1.132, -7.855], [-0.011, 4.717, -7.816], [2.03, 1.181, -7.825], [6.228, 8.083, -7.813], [1.99, 8.074, -7.761], [0.012, 11.63, -7.769], [3.962, 4.64, -7.767], [4.027, 11.553, -7.75], [6.02, 8.11, -5.325], [2.007, 8.11, -5.325], [8.027, 11.585, -5.325], [6.02, 1.158, -5.325], [4.013, 11.585, -5.325], [2.007, 1.158, -5.325], [8.027, 4.634, -5.325], [4.013, 4.634, -5.325], [0.0, 9.268, -4.506], [4.013, 9.268, -4.506], [2.007, 12.744, -4.506], [0.0, 2.317, -4.506], [6.02, 12.744, -4.506], [4.013, 2.317, -4.506], [2.007, 5.793, -4.506], [6.02, 5.793, -4.506], [8.027, 9.268, -2.048], [4.013, 9.268, -2.048], [2.007, 12.744, -2.048], [8.027, 2.317, -2.048], [6.02, 12.744, -2.048], [4.013, 2.317, -2.048], [2.007, 5.793, -2.048], [6.02, 5.793, -2.048], [2.007, 10.427, -1.229], [6.02, 10.427, -1.229], [4.013, 13.902, -1.229], [2.007, 3.476, -1.229], [0.0, 13.902, -1.229], [6.02, 3.476, -1.229], [4.013, 6.951, -1.229], [0.0, 6.951, -1.229], [2.007, 10.427, 1.229], [6.02, 10.427, 1.229], [4.013, 13.902, 1.229], [2.007, 3.476, 1.229], [8.027, 13.902, 1.229], [6.02, 3.476, 1.229], [4.013, 6.951, 1.229], [8.027, 6.951, 1.229], [4.013, 11.585, 2.048], [0.0, 11.585, 2.048], [6.02, 1.158, 2.048], [4.013, 4.634, 2.048], [2.007, 1.158, 2.048], [0.0, 4.634, 2.048], [6.02, 8.11, 2.048], [2.007, 8.11, 2.048], [4.013, 11.585, 4.506], [8.027, 11.585, 4.506], [6.02, 1.158, 4.506], [4.013, 4.634, 4.506], [2.007, 1.158, 4.506], [8.027, 4.634, 4.506], [6.02, 8.11, 4.506], [2.007, 8.11, 4.506], [6.02, 12.744, 5.325], [2.007, 12.744, 5.325], [0.0, 2.317, 5.325], [6.02, 5.793, 5.325], [4.013, 2.317, 5.325], [2.007, 5.793, 5.325], [0.0, 9.268, 5.325], [4.013, 9.268, 5.325], [5.962, 12.683, 7.758], [2.024, 12.715, 7.76], [7.984, 2.336, 7.778], [2.008, 5.783, 7.775], [6.047, 5.742, 7.764], [8.003, 9.31, 7.802], [4.086, 2.316, 7.851], [3.986, 9.25, 7.858], [7.987, 13.864, 8.409], [0.009, 6.985, 8.548], [2.015, 3.444, 8.578], [4.037, 6.874, 8.607], [5.993, 10.422, 8.719], [4.005, 13.848, 8.679], [1.97, 10.452, 8.715], [6.063, 3.476, 8.831], [7.749, 0.107, 10.782], [0.241, 7.161, 10.95], [2.104, 3.298, 11.059], [6.5, 4.982, 11.16], [3.912, 6.695, 11.083], [3.676, 13.126, 11.066], [5.745, 10.459, 11.215], [1.956, 10.846, 11.191], [5.968, 1.877, 11.353], [1.885, 0.836, 11.692], [6.026, 7.908, 11.737], [7.831, 11.79, 12.116], [4.121, 4.441, 12.397], [3.634, 9.151, 12.503], [8.007, 3.17, 12.609], [1.68, 5.729, 12.684], [0.142, 9.073, 13.029], [5.004, 0.288, 13.175], [7.736, 0.426, 13.5], [2.526, 12.47, 13.549], [2.471, 2.424, 13.832], [7.33, 5.129, 14.124], [5.713, 11.615, 14.07], [5.566, 2.947, 14.225], [5.438, 7.189, 14.374], [2.466, 7.57, 14.446], [3.774, 5.011, 14.964], [0.215, 12.025, 14.976], [4.098, 9.645, 15.141], [0.091, 2.635, 15.299], [-0.012, 7.425, 15.285], [3.928, 0.503, 15.371], [1.471, 9.754, 15.891], [1.386, 5.07, 15.975], [1.455, 0.388, 16.162], [6.324, 9.457, 16.54], [6.24, 0.565, 16.589], [6.12, 5.057, 16.745], [3.408, 7.311, 16.993], [3.648, 11.928, 16.728], [3.431, 2.879, 16.851], [0.151, 7.397, 17.956], [0.106, 11.971, 17.709], [0.136, 2.731, 17.973], [5.566, 7.32, 18.464], [5.603, 12.014, 18.543], [5.524, 2.786, 18.434], [1.511, 5.077, 18.639], [1.507, 9.711, 18.578], [1.411, 0.366, 18.801], [4.115, 5.074, 19.196], [4.196, 9.688, 18.994], [4.082, 0.405, 18.881], [7.323, 5.083, 20.086], [7.319, 9.781, 20.072], [7.15, 0.268, 20.01], [2.164, 7.503, 20.303], [2.11, 11.914, 20.24], [2.223, 2.719, 20.267], [5.43, 7.393, 21.087], [5.221, 11.967, 21.192], [5.374, 2.73, 21.089], [-0.016, 7.376, 21.874], [-0.117, 11.974, 21.769], [-0.026, 2.747, 21.662], [4.007, 5.066, 21.791], [3.843, 9.607, 21.661], [3.849, 0.441, 21.564], [1.369, 5.067, 22.413], [1.271, 9.706, 22.606], [1.279, 0.388, 22.335], [6.123, 5.033, 23.342], [5.915, 9.666, 23.329], [5.901, 0.418, 23.226]]}, "structure_relaxed_in_r2scan": {"lattice_angstrom": [[8.027, 0.0, 0.0], [0.0, 13.902, 0.0], [-0.334, 6.163, 39.554]], "species": ["Sc", "Sc", "Sc", "Sc", "Sc", "Sc", "Pt", "Pt", "Pt", "Pt", "Pt", "Pt", "Ge", "Ge", "Sc", "Ge", "Sc", "Ge", "Sc", "Ge", "Ge", "Ge", "Ge", "Ge", "Sc", "Ge", "Ge", "Sc", "Sc", "Sc", "Ge", "Ge", "Ge", "Sc", "Sc", "Sc", "Ge", "Ge", "Ge", "Ge", "Ge", "Ge", "Ge", "Ge", "Ge", "Ge", "Ge", "Ge", "Ge", "Ge", "Ge", "Ge", "Ge", "Ge", "Ge", "Ge", "Ge", "Ge", "Ge", "Ge", "Ge", "Ge", "Ge", "Ge", "Ge", "Ge", "Ge", "Ge", "Ge", "Ge", "Ge", "Ge", "Ge", "Ge", "Ge", "Ge", "Ge", "Ge", "Ge", "Ge", "Ge", "Ge", "Ge", "Ge", "Ge", "Ge", "Ge", "Ge", "Ge", "Ge", "Ge", "Ge", "Ge", "Ge", "Ge", "Ge", "Ge", "Ge", "Ge", "Ge", "Ge", "Ge", "Ge", "Ge", "Ge", "Ge", "Ge", "Ge", "Ge", "Ge", "Ge", "Ge", "Ge", "Ge", "Ge", "Ge", "Ge", "Ge", "Ge", "Ge", "Ge", "Ge", "Ge", "Ge", "Ge", "Ge", "Ge", "Ge", "Ge", "Ge", "Ge", "Ge", "Ge", "Ge", "Ge", "Sc", "Ge", "Ge", "Ge", "Ge", "Ge", "Ge", "Ge", "Ge", "Ge", "Sc", "Ge", "Sc", "Sc", "Ge", "Sc", "Sc", "Sc", "Ge", "Sc", "Sc", "Sc", "Ge", "Pt", "Pt", "Pt", "Pt", "Pt", "Pt", "Sc", "Sc", "Sc", "Sc", "Sc", "Sc", "Sc", "Sc", "Sc", "Sc", "Sc", "Sc", "Pt", "Pt", "Pt", "Pt", "Pt", "Pt", "Sc", "Sc", "Sc", "Sc", "Sc", "Sc", "Sc", "Sc", "Sc", "Sc", "Sc", "Sc", "Pt", "Pt", "Pt", "Pt", "Pt", "Pt", "Sc", "Sc", "Sc", "Sc", "Sc", "Sc"], "cartesian_positions_angstrom": [[3.541, 1.194, -16.15], [3.45, 5.978, -15.867], [3.544, 10.45, -15.998], [0.499, 10.401, -15.23], [0.343, 5.88, -15.087], [0.281, 1.126, -14.912], [1.612, 3.536, -14.417], [5.741, 5.945, -14.553], [5.871, 10.432, -14.773], [1.883, 8.142, -14.509], [1.831, 12.66, -14.471], [5.558, 1.416, -14.451], [7.308, 8.205, -13.851], [7.199, 3.61, -13.694], [4.225, 3.746, -13.56], [7.424, 12.308, -13.492], [4.484, 12.694, -13.562], [2.82, 1.19, -13.556], [4.382, 8.181, -13.471], [2.313, 5.753, -12.942], [2.585, 10.424, -13.085], [6.859, 0.598, -12.394], [6.46, 9.934, -12.207], [6.088, 6.101, -11.964], [1.353, -0.276, -11.617], [2.043, 2.494, -11.358], [5.985, 3.54, -11.273], [0.375, 4.644, -11.06], [1.076, 7.938, -11.684], [4.463, 1.315, -11.242], [0.926, 10.74, -11.111], [3.97, 7.364, -10.928], [3.84, 12.693, -10.858], [6.632, 12.267, -10.599], [3.572, 4.717, -10.598], [4.035, 10.068, -10.629], [0.141, 6.952, -8.97], [0.132, 13.896, -8.867], [1.946, 3.496, -8.681], [6.002, 3.488, -8.713], [6.045, 10.378, -8.641], [4.074, 7.044, -8.507], [4.085, 13.84, -8.601], [1.954, 10.369, -8.656], [6.155, 1.133, -7.86], [-0.01, 4.722, -7.815], [2.042, 1.166, -7.828], [6.206, 8.063, -7.815], [1.979, 8.082, -7.753], [0.016, 11.629, -7.781], [3.983, 4.642, -7.757], [4.023, 11.531, -7.743], [6.02, 8.11, -5.325], [2.007, 8.11, -5.325], [8.027, 11.585, -5.325], [6.02, 1.158, -5.325], [4.013, 11.585, -5.325], [2.007, 1.158, -5.325], [8.027, 4.634, -5.325], [4.013, 4.634, -5.325], [0.0, 9.268, -4.506], [4.013, 9.268, -4.506], [2.007, 12.744, -4.506], [0.0, 2.317, -4.506], [6.02, 12.744, -4.506], [4.013, 2.317, -4.506], [2.007, 5.793, -4.506], [6.02, 5.793, -4.506], [8.027, 9.268, -2.048], [4.013, 9.268, -2.048], [2.007, 12.744, -2.048], [8.027, 2.317, -2.048], [6.02, 12.744, -2.048], [4.013, 2.317, -2.048], [2.007, 5.793, -2.048], [6.02, 5.793, -2.048], [2.007, 10.427, -1.229], [6.02, 10.427, -1.229], [4.013, 13.902, -1.229], [2.007, 3.476, -1.229], [0.0, 13.902, -1.229], [6.02, 3.476, -1.229], [4.013, 6.951, -1.229], [0.0, 6.951, -1.229], [2.007, 10.427, 1.229], [6.02, 10.427, 1.229], [4.013, 13.902, 1.229], [2.007, 3.476, 1.229], [8.027, 13.902, 1.229], [6.02, 3.476, 1.229], [4.013, 6.951, 1.229], [8.027, 6.951, 1.229], [4.013, 11.585, 2.048], [0.0, 11.585, 2.048], [6.02, 1.158, 2.048], [4.013, 4.634, 2.048], [2.007, 1.158, 2.048], [0.0, 4.634, 2.048], [6.02, 8.11, 2.048], [2.007, 8.11, 2.048], [4.013, 11.585, 4.506], [8.027, 11.585, 4.506], [6.02, 1.158, 4.506], [4.013, 4.634, 4.506], [2.007, 1.158, 4.506], [8.027, 4.634, 4.506], [6.02, 8.11, 4.506], [2.007, 8.11, 4.506], [6.02, 12.744, 5.325], [2.007, 12.744, 5.325], [0.0, 2.317, 5.325], [6.02, 5.793, 5.325], [4.013, 2.317, 5.325], [2.007, 5.793, 5.325], [0.0, 9.268, 5.325], [4.013, 9.268, 5.325], [5.97, 12.709, 7.76], [2.052, 12.741, 7.764], [7.974, 2.351, 7.784], [2.006, 5.792, 7.781], [6.049, 5.772, 7.746], [8.02, 9.337, 7.792], [4.103, 2.357, 7.853], [3.992, 9.259, 7.86], [8.009, 13.877, 8.397], [0.013, 7.019, 8.524], [2.01, 3.455, 8.584], [4.037, 6.882, 8.6], [6.002, 10.439, 8.697], [4.03, 13.9, 8.681], [1.986, 10.473, 8.708], [6.072, 3.533, 8.818], [7.777, 0.08, 10.776], [0.179, 7.178, 10.928], [2.136, 3.202, 11.082], [6.446, 4.971, 11.2], [3.918, 6.684, 11.08], [3.743, 13.052, 11.061], [5.714, 10.478, 11.196], [1.931, 10.779, 11.193], [5.956, 1.794, 11.294], [1.931, 0.764, 11.682], [6.023, 7.888, 11.767], [7.817, 11.778, 12.097], [4.034, 4.43, 12.431], [3.685, 9.145, 12.53], [8.043, 3.207, 12.596], [1.612, 5.788, 12.65], [0.152, 9.123, 13.034], [5.082, 0.213, 13.136], [7.77, 0.437, 13.49], [2.524, 12.4, 13.542], [2.503, 2.376, 13.828], [7.347, 5.133, 14.18], [5.766, 11.59, 14.12], [5.609, 2.901, 14.163], [5.548, 7.279, 14.466], [2.548, 7.513, 14.449], [3.884, 4.995, 14.998], [0.264, 12.023, 14.989], [4.145, 9.633, 15.157], [0.173, 2.653, 15.259], [0.086, 7.436, 15.252], [3.98, 0.467, 15.309], [1.495, 9.731, 15.913], [1.481, 5.065, 15.972], [1.498, 0.357, 16.14], [6.356, 9.543, 16.613], [6.271, 0.502, 16.582], [6.146, 5.01, 16.775], [3.496, 7.386, 17.013], [3.718, 11.908, 16.692], [3.537, 2.805, 16.839], [0.183, 7.379, 17.896], [0.169, 11.974, 17.716], [0.189, 2.714, 17.913], [5.623, 7.326, 18.489], [5.67, 11.997, 18.5], [5.592, 2.741, 18.479], [1.52, 5.069, 18.633], [1.529, 9.673, 18.588], [1.429, 0.368, 18.792], [4.128, 5.056, 19.167], [4.203, 9.69, 19.018], [4.082, 0.374, 18.846], [7.305, 5.062, 20.044], [7.323, 9.716, 20.038], [7.14, 0.33, 19.959], [2.126, 7.426, 20.291], [2.059, 11.925, 20.277], [2.171, 2.732, 20.287], [5.352, 7.381, 21.111], [5.204, 11.965, 21.148], [5.297, 2.72, 21.14], [-0.08, 7.354, 21.818], [-0.168, 11.975, 21.74], [-0.089, 2.747, 21.649], [3.873, 5.067, 21.738], [3.754, 9.629, 21.633], [3.732, 0.396, 21.469], [1.264, 5.042, 22.418], [1.199, 9.703, 22.541], [1.196, 0.39, 22.318], [5.98, 5.054, 23.307], [5.833, 9.689, 23.298], [5.754, 0.377, 23.205]]}}], "notes_on_the_results": {"notes": ["at electron barriers under 0.28 eV the Fermi level is inside r²SCAN's own conduction band, whose electrons may hold the barrier up", "in all of its cells the two crystals have mixed, so the interface isn't abrupt: the barrier there is that of the mixed layer found, and not of the contact's own crystal and face, and the interface energy includes the heat of that reaction, as far as this thin cell and short search let it go", "the search could add or remove atoms at the chemical potentials given, as if from a reservoir, and the interface energy includes what that gained; had the two crystals been their only source, with pure elements left over, the same cells would give 0.02 J/m², or less if those elements reacted in turn"]}, "run_times": ["structure search with the learned potential PET-MAD, 2 runs (94 to 206 atoms): 510 to 1,370 s each on 16 vCPUs (AMD EPYC).", "r²SCAN relaxation in our DFT code (94 atoms): 56 s on 16 vCPUs (AMD EPYC).", "r²SCAN single point in our DFT code (94 atoms): 387 s on 16 vCPUs (AMD EPYC).", "r²SCAN relaxation in our DFT code (206 atoms): 378 s on 60 vCPUs (Intel Xeon).", "r²SCAN single point in our DFT code (206 atoms): 322 s on 60 vCPUs (Intel Xeon)."]}